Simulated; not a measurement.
{"formula": "Y4PtAuSe2", "space_group": "P2/m", "property": "optical response and colour of a metal", "method": {"name": "r²SCAN+rVV10", "program": "dft", "known_error": "In our tests on 21 metals, its reflectance near 633 nm missed the measured one by 4 percentage points in the median, but by 19 to 28 in copper, TiN and AuAl₂, and in an earlier test by 38 in VN."}, "notes": ["The spectrum is that of independent particles, without local fields or spin–orbit coupling. The free electrons' damping isn't calculated, but taken as 0.1 eV. The transitions between bands are smeared by 0.1 eV, and their lifetimes, which would smooth peaks and dips, are left out.", "A reflectance is a flat surface's at normal incidence, and the colour is that of its mirror reflection in daylight. They and ε are means over polarisations. The film is free-standing and has that mean ε, and the sunlight is AM1.5G. The sphere is far smaller than the wavelength, and a value for a range is a mean over photon energy. The dip is the lowest clear local minimum from 390 to 750 nm, and its place is only rough.", "The lowest plasmon is taken as the first energy at which ε₁ rises through zero with an ε₂ under 2, or under 5 if that zero is sharp. The strongest peak of energy loss can lie far higher. Over 8 eV ε₁ often grazes zero, so the plasmon can be many eV wide, and another zero could have counted. Its energy hasn't been tested against measurement."], "values": {"unscreened_plasma_energy_of_free_electrons_eV": 3.39, "least_unscreened_plasma_energy_over_polarisations_eV": 3.17, "polarisation_of_plasmon_and_onset": "in the direction in which the crystal conducts best", "lowest_plasmon_eV": 12.48, "interband_onset_eV": null, "reflectance_percent": {"450 nm": 24, "550 nm": 30, "633 nm": 34, "650 nm": 36}, "permittivity_at_633_nm": {"ε1": 0.28, "ε2": 6.5}, "dip_in_reflectance": {"wavelength_nm": 430, "reflectance_percent": 23}, "interband_ε2": {"0.5 eV": 41, "0.75 eV": 22, "1 eV": 17, "1.25 eV": 15, "1.5 eV": 11, "2 eV": 6.3, "3 eV": 4.7, "5 eV": 9.9}, "colour_CIELAB": {"L*": 62, "a*": 1, "b*": 9, "C*": 9}, "sunlight_absorbed_by_an_opaque_piece_percent": 54, "daylight_through_a_10_nm_film_percent": 55, "width_of_hyperbolic_range_eV": 0.0, "absorption_of_a_small_sphere_in_water_um2_per_um3": {"400 to 700 nm": 22, "700 to 1350 nm": 12}, "mean_interband_ε2_from_800_to_2500_nm": 19}, "structure": {"cell": {"a": 6.906, "b": 3.988, "c": 7.471, "beta": 107.87}, "sites": [["Y", "2m", 0.246, 0, 0.7566], ["Y", "2n", 0.24, 0.5, 0.2372], ["Pt", "1a", 0, 0, 0], ["Au", "1e", 0.5, 0.5, 0], ["Se", "1f", 0, 0.5, 0.5], ["Se", "1g", 0.5, 0, 0.5]], "relaxed_in": "r²SCAN+rVV10", "starting_structure": "a calculated one from the Alexandria database"}, "ground_state": {"method": "r²SCAN+rVV10", "program": "dft", "energy_above_hull_meV_per_atom": 76, "magnetic_order": "none"}, "notes_on_the_results": {"notes": ["The free electrons' plasma energy is 3.39 eV (3.7 perpendicular to the ab plane, 3.2 along a and 3.2 along b). The plasmon is given for light polarised in the direction in which the crystal conducts best. That polarisation's ε₁ first rises through zero at 1.81 eV, but with an ε₂ of 5.8 that is too damped to count as a plasmon. The lowest zero that is sharp, or has little loss, is the plasmon at 12.48 eV.", "Up to 8 eV, the mean ε₂ of the transitions between bands has local peaks of 10 at 4.5 eV and 7.5 at 6.3 eV. For light polarised in the direction in which the crystal conducts best, the ε₂ of the transitions between bands is already over 1 at 0.3 eV, the lowest energy that is looked at, so no onset is given. A clear window, in which it stays under 1 just above the plasmon, is looked for only where the plasmon lies under 5 eV.", "At 633 nm, by axis, ε is −0.20 + 6.9i at 17° from a, 0.06 + 7.3i along b and 1.0 + 5.3i at 35° from c. Depending on the polarisation, the reflectance runs from 28 to 37%, a contrast of 8 points by the unrounded values.", "Between 0.5 and 5 eV, a small sphere of it in water absorbs with its most prominent peak at 1.88 eV, where its cross-section for each volume is 24 μm² per μm³ and ε is −1.2 + 7.2i for the polarisation that absorbs most. By 5 eV that cross-section has risen further, to 47. The sphere's plasmon needs ε₁ near −3.5 and a small ε₂.", "From 5.03 eV to 5.90 eV, ε₁ is negative for one polarisation and positive for another, and that is the widest of several such stretches. But to count as hyperbolic it has to be larger in size than ε₂ in both, and no such range is 0.05 eV wide. Within that stretch it comes nearest at 5.28 eV, where ε is −1.5 + 8.0i along a and 1.2 + 4.8i perpendicular to the ab plane."]}, "run_times": {"this_property": ["r²SCAN+rVV10 single point with independent-particle optics (8 atoms, 300 k-points, 150-point k-mesh for the optics, 138 bands, k·p interpolation between the k-points): 41 s on 16 vCPUs (AMD EPYC)."]}}